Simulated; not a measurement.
{"formula": "Na3Sc2PaS6", "space_group": "C2/m", "property": "band gap", "method": {"name": "HSE06, without phonons or spin–orbit coupling", "program": "dft", "known_error": "In our tests HSE06 left no gap in two magnets that are measured to have one of about 1 eV or more."}, "notes": ["The calculation keeps the crystal's symmetry, so it could miss a gap that needs orbitals or charges to order, or atoms to pair.", "The remaining notes are on the crystal's structure and ground state.", "Few compounds of Pa have been made, so a missing competing phase is likelier than usual.", "A partly filled 5f shell has several states in r²SCAN, and a calculation can end in one that is up to 0.1 eV per atom above the lowest, with another gap and another ranking of the magnetic orders.", "r²SCAN puts the filled 5f levels of protactinium too high and the empty ones too low, which can close a gap.", "r²SCAN can give a metal moments that are too large, or that the real one lacks, and can choose the wrong order."], "caution": "The crystal's structure or ground state is in some doubt; see the notes after the results.", "values": {"band_gap_eV": 0.0}, "structure": {"cell": {"a": 6.654, "b": 11.53, "c": 6.997, "beta": 108.52}, "sites": [["Na", "2a", 0, 0, 0], ["Na", "4g", 0, 0.3343, 0], ["Sc", "4h", 0, 0.1668, 0.5], ["Pa", "2d", 0, 0.5, 0.5], ["S", "4i", 0.2304, 0, 0.7249], ["S", "8j", 0.2472, 0.3277, 0.7243]], "relaxed_in": "r²SCAN", "starting_structure": "a calculated one from the Alexandria database"}, "ground_state": {"method": "r²SCAN", "program": "dft", "energy_above_hull_meV_per_atom": 35, "band_gap_eV": 0.0, "band_gap_with_spin_orbit_eV": 0.0, "magnetic_order": "antiferromagnetic"}, "notes_on_the_results": {"notes": ["The remaining notes are on the crystal's structure and ground state.", "The ground state's moments on protactinium are the spins alone, without the orbital moments that spin–orbit coupling brings. The real moments on protactinium, and their order, may be quite different, or they may vanish."]}, "run_times": {"this_property": ["HSE06 single point with band energies, 2 runs (24 atoms, 30 k-points, bands at 10 k-points, spin-polarised): 9.8 to 21 min each on 32 vCPUs (AMD EPYC).", "PBEsol+U single point, 3 runs (24 atoms, 9 k-points, spin-polarised): 17 s to 4.3 min each on 4 vCPUs (Intel Xeon), summing to 5.3 min.", "PBEsol+U search for the lowest filling of the orbitals (24 atoms, 9 k-points, spin-polarised, light settings): 2.4 min on 4 vCPUs (Intel Xeon).", "Together these used 17 vCPU-hours."]}}